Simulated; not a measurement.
{"formula": "PrAuSn", "space_group": "P6_3/mmc", "property": "phonon-limited electrical resistivity", "method": {"name": "An attempt at harmonic phonons and their coupling to the electrons by linear response in r²SCAN, without spin–orbit coupling", "program": "our DFT code", "known_error": "In our tests, several metals that have been made had an imaginary phonon in PBEsol, and of the 48 that didn't, three had one in r²SCAN."}, "notes": ["The remaining notes are on the crystal's structure and ground state.", "A real form can lie above another if it is made at high pressure or temperature. DFT can also misrank two forms, as r²SCAN puts rutile above anatase, and hcp Co above bcc.", "Pr is calculated as trivalent, with its 4f electrons held in the core, so their moment and levels are left out. Its PAW file is pslibrary's, regenerated with an added f projector that was set by agreement with VASP.", "The ground state's values with spin–orbit coupling are our DFT code's without it, plus the changes that VASP finds in r²SCAN, since our DFT code can't add it with our PAW files that hold 4f electrons in the core."], "structure": {"cell": {"a": 4.695, "c": 8.18}, "sites": [["Pr", "2a", 0, 0, 0], ["Au", "2c", "1/3", "2/3", 0.25], ["Sn", "2d", "1/3", "2/3", 0.75]], "relaxed_in": "r²SCAN", "starting_structure": "a calculated one from the Materials Project"}, "values": {"resistivity_300K_microohm_cm": null}, "ground_state": {"method": "r²SCAN", "program": "our DFT code", "energy_above_hull_meV_per_atom": 53, "magnetic_order_without_4f_moments": "none"}, "notes_on_the_results": {"notes": ["No value is given. In r²SCAN it has an imaginary harmonic phonon, of 8.8i meV at Γ. The crystal may distort, or be held by its atoms' own motion, or the functional may be wrong. In that phonon, Sn has 66% of the atoms' mean square displacement and Au 33%. That displacement is 100% along c. Of the mean square motion between Sn and its nearest neighbours (Au), nearly all is across the bonds. Spin–orbit coupling is left out, which may matter with Au.", "The remaining notes are on the crystal's structure and ground state.", "The crystal lies 53 meV per atom above another structure of this formula, one built by analogy with a form of SmAuSn, in space group F-43m."]}, "run_times": {"this_property": ["Our DFT code, r²SCAN single point, 2 runs (6 atoms): 7 s (75 k-points) and 26 s (726 k-points) on 4 vCPUs (Intel Xeon).", "Our DFT code, r²SCAN relaxation (6 atoms, 320 k-points, 2 steps): 15 s on 4 vCPUs (Intel Xeon).", "Our DFT code, r²SCAN DFPT electron–phonon coupling with its ground state, Boltzmann resistivity and Eliashberg equations, stopped early after an imaginary phonon (6 atoms, 144 k-points, 18-point q-mesh): 5.3 min on 16 vCPUs (Intel Xeon).", "Together these used 88 vCPU-minutes."]}}